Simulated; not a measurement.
{"formula": "BaPd(SO4)2", "space_group": "C2/m", "property": "point defect", "of": {"defect": "F on O's site", "site": ["O", "4i", 0.3637, 0, 0.0317]}, "method": {"name": "r²SCAN supercell at one k-point, searched from several starting structures in PBEsol, corrected for its size, and set against HSE06's band edges", "program": "VASP 6.6.1, with our DFT code for the band edges and the permittivity, and pydefect 0.10.1 for the correction"}, "notes": ["The remaining notes are on the crystal's structure and ground state.", "In our tests on compounds of Rh, Ir, Pd, Pt or Au with oxygen or a halogen, the gap in r²SCAN was typically 30 to 50% narrower than HSE06's, which may itself be too wide."], "caution": "Some of these results are doubtful; see the notes after them.", "values": {"host_band_gap_eV": 3.33, "stable_charges": [1, 0, -1], "transition_levels": [{"charges": "+1/0", "above_valence_band_eV": 2.16, "below_conduction_band_eV": 1.17}, {"charges": "0/-1", "above_valence_band_eV": 2.22, "below_conduction_band_eV": 1.11}], "formation_energy_with_fermi_level_at_valence_band_top_eV": {"+1": -0.76, "0": 1.39, "-1": 3.61}, "formation_energy_with_fermi_level_in_mid_gap_eV": 0.9, "growth_for_these_energies": {"favours_the_defect": "most", "chemical_potentials_from_elements_at_0_K_eV": {"F": -2.16, "O": -1.28}, "in_equilibrium_with": ["the phases into which the crystal would decompose, in its place", "elemental Pd", "solid PdSO₄ from OQMD", "solid SO₂F₂ from the Materials Project"]}, "unpaired_electrons": {"+1": 0, "0": 1, "-1": 0}, "capture_of_a_carrier": {"charge_before": 0, "captures": "hole", "zero_phonon_line_eV": 2.16, "relaxation_energy_eV": 0.76, "mean_phonon_energy_meV": 70, "huang_rhys_factor": 10.9, "classical_barrier_to_nonradiative_capture_eV": 0.64, "emission_peak_if_radiative_eV": 1.4, "emission_width_at_300_K_eV": 0.58}}, "structure": {"cell": {"a": 10.408, "b": 5.069, "c": 8.14, "beta": 118.7}, "sites": [["Ba", "2a", 0, 0, 0], ["Pd", "2c", 0, 0, 0.5], ["S", "4i", 0.406, 0, 0.232], ["O", "4i", 0.285, 0, 0.2724], ["O", "4i", 0.3637, 0, 0.0317], ["O", "8j", 0.0027, 0.2606, 0.314]], "relaxed_in": "r²SCAN", "starting_structure": "a calculated one from the Alexandria database"}, "ground_state": {"method": "r²SCAN", "program": "our DFT code", "energy_above_hull_meV_per_atom": 25, "magnetic_order": "none"}, "notes_on_the_results": {"notes": ["Charges from +1 to −1 were calculated, in a supercell of 48 atoms whose images lie 9.6 Å apart. There, at one mean-value k-point, away from Γ, VASP relaxed 13 defect structures with PBEsol, and then, with r²SCAN, the best at each charge that the defect held. A relaxation stops, often at its first step in the second functional, once it is predicted to gain under 4 meV more in the first or 8 meV in the second, and that gain is counted. One that runs out of steps may have up to 50 meV left. The size correction (after Kumagai and Oba) uses a static permittivity of 4.9 to 8.3 by axis. Of three sites it is on the one that is lowest at a charge of +1, by 0.09 and 0.52 eV in PBEsol. Its other charges were started only there, and on another site its levels may differ.", "Aligned by the mean electrostatic potential, HSE06's valence-band top lies 1.08 eV below r²SCAN's, and its conduction-band bottom 0.68 eV above r²SCAN's, whose gap is 1.57 eV with the supercell's settings. Unless it is said below, a deep level stays put while those edges move, so its depth changes by that edge's shift.", "At a charge of +1, it has 1 S at 1.59 Å, where O had 1 S at 1.47 Å. At a charge of 0, with one unpaired electron and 83% of the atoms' spin on two Pd, it has 1 S at 1.62 Å, where O had 1 S at 1.47 Å, and lies 0.4 Å off the site. At a charge of −1, it has 2 Ba at 2.50 Å, 1 S at 2.73 Å and 5 O at 2.84 to 2.95 Å, where O had 1 S at 1.47 Å and 2 O at 2.38 Å, and lies 1.2 Å off the site, and one O atom has moved 0.7 Å away from the defect's site.", "These energies put the crystal 25 meV per atom above its competing phases of other formulas, which is within the functional's error, so it is taken as level with them, which narrows the chemical potentials' range or fixes them.", "At a charge of 0 the defect can capture a hole from the valence-band top, which frees 2.16 eV. The atoms then move, by 2.1 amu^½ Å in mass-weighted distance, and give 0.76 eV to phonons, so the emission peaks at 1.40 eV. Of that relaxation, 0.30 eV is the correction for the cell's size, mostly for the ions' polarisation beyond it. The motion and its forces are only those within the cell. By the forces that set off that motion, the phonons' mean energy is 70 meV, and so the Huang–Rhys factor is 11. That makes the band 0.54 eV wide at half its height in the cold, and 0.58 eV at 300 K. The two states' parabolas cross 0.64 eV up, which is the classical barrier to capture without light. Any error in HSE06's gap passes into these energies. Stiff modes rule the phonons' mean energy, so the Huang–Rhys factor is a lower bound. The hole is taken from its band's edge, though by this method it first traps itself in this crystal, by 0.43 eV, which would lower the zero-phonon line by as much. In our tests in GaN, this method's emission peaks were 0.15 to 0.9 eV too low.", "At a charge of −1 at least one starting structure didn't settle, or rearranged the whole cell, and is left out.", "F₂ and O₂ are taken as no richer than at 1000 K and 1 bar, and all else is at 0 K. With the Fermi level less than 0.76 eV above the valence-band top its energy is below zero, so it would form until it had pushed the Fermi level back.", "The charge 0 is stable by only 0.03 eV, which is within this method's error, so it may not be stable at all. Only the nearest neighbours are listed, so longer bonds may be left out. In such a compound of Pd, HSE06's gap may be too wide as well as too narrow, and the levels' depths err with it. The edges' error also passes into the formation energies of charged states, and of those with a shallow or localised carrier."], "on_the_method": {"known_error": "Twenty donors' levels were 0.15 eV from measured ones on average, but the seven deeper than 0.1 eV were 0.4 off and the worst 1.4; formation energies were 0.5 eV off for Schottky and Frenkel pairs, nearly all in halides, and a like calculation of neutral oxygen vacancies was 0.8 eV off."}}, "run_times": {"this_property": ["Our DFT code, r²SCAN single point (12 atoms, 60 k-points): 12 s on 4 vCPUs (Intel Xeon).", "Our DFT code, HSE06 single point with band energies (12 atoms, 60 k-points, bands at 2 k-points): 52 s on 16 vCPUs (Intel Xeon).", "Our DFT code, r²SCAN single point with band energies (12 atoms, 100 k-points, bands at 4 k-points): 12 s on 4 vCPUs (Intel Xeon).", "Our DFT code, r²SCAN DFPT Γ-point phonons, permittivity and Born charges with their ground state (12 atoms, 100 k-points, further k-points of its own for the field's response): 56 s on 16 vCPUs (Intel Xeon).", "pydefect, finite-size charge corrections, 14 runs: 2 to 3 s each on 4 vCPUs (AMD EPYC), summing to 32 s.", "Its runs, timed or not, include those on the perfect crystal, and any on an element, but not those behind its hull of competing phases."]}}